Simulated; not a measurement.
{"formula": "TiPd2Au", "space_group": "Pmmn", "property": "plasma frequency and Fermi velocity", "method": {"name": "r²SCAN", "program": "The DFT code and BoltzTraP2 26.3.1", "known_error": "In our tests on 28 metals, its plasma frequencies missed the measured ones by 13% in the median and were mostly too high, most of all in the magnets Fe and FeSn, at 1.7 and 2.6 times the measured."}, "notes": ["BoltzTraP2 interpolated the bands from 288 irreducible k-points. The sums over the Fermi surface are at 300 K, without spin–orbit coupling. The plasma frequency is Drude's, unscreened. All electrons are taken to have one mean free path λ, which isn't calculated. Correlations that make electrons heavier are left out."], "structure": {"origin_choice": 2, "cell": {"a": 4.594, "b": 5.565, "c": 4.838}, "sites": [["Ti", "2a", 0.25, 0.25, 0.1654], ["Pd", "4e", 0.25, 0.0003, 0.6682], ["Au", "2b", 0.25, 0.75, 0.1644]], "relaxed_in": "r²SCAN", "starting_structure": "a calculated one from the Alexandria database"}, "values": {"plasma_frequency_eV": 4.05, "rms_fermi_velocity_1e5_m_per_s": 4.42, "resistivity_times_mean_free_path_1e-16_ohm_m2": 14.1, "lowest_plasma_frequency_eV": 3.12, "highest_plasma_frequency_eV": 4.45, "resistivity_times_mean_free_path_along_best_axis_1e-16_ohm_m2": 11.4, "resistivity_times_mean_free_path_along_worst_axis_1e-16_ohm_m2": 23.5}, "ground_state": {"method": "r²SCAN", "program": "dft", "energy_above_hull_meV_per_atom": 5, "magnetic_order": "none"}, "notes_on_the_results": {"notes": ["The plasma frequency is 4.45 eV along a, 4.44 along b and 3.12 along c, with a root mean square of 4.05. On their own k-mesh, these sums have 0.50 states per eV and atom at the Fermi level.", "The resistivity times λ is 11.4 × 10⁻¹⁶ Ω m² along b, 12.0 along a and 23.5 along c, with a harmonic mean of 14.1."]}, "run_times": {"this_property": ["r²SCAN single point with band energies (8 atoms, 360 k-points, bands at 108 k-points): 19 s on 4 vCPUs (AMD EPYC).", "r²SCAN single point with band energies, 2 runs (8 atoms, 360 k-points): 10 s (bands at 288 k-points) and 15 s (bands at 320 k-points) on 16 vCPUs (AMD EPYC).", "BoltzTraP2, band interpolation and Boltzmann transport, 2 runs (8 atoms, 6 bands): 4 s (108 irreducible k-points) and 5 s (288 irreducible k-points) on 4 vCPUs (AMD EPYC).", "Together these used 8.5 vCPU-minutes."]}}